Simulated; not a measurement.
{"formula": "C15H14F3N3O3", "space_group": "P-1", "property": "orbital make-up of the electronic states", "method": {"name": "r²SCAN+rVV10, with Löwdin's projections of the states", "program": "our DFT code", "known_error": "In our tests on 61 crystals, our DFT code and VASP agreed within 0.05 eV on a centre and 1 point on a share nine times in ten, but another choice of orbitals often changes a share by 10 to 60% of itself, and typically moves a centre by 0.1 eV, or by 0.3 for an early metal's d and 0.7 for a metal's p."}, "notes": ["Our DFT code projects the states on free atoms' orbitals, made orthogonal by Löwdin's method, and our own script averages over energy, so counts and shares are approximate.", "A shell's centre is the mean energy of the middle 80% of its filled states, over all its element's atoms, and its marks are the means around their 10% and 90% points. Its count includes its share of the bonds, so a formally empty shell has one too.", "Energies are from the valence-band top, and states are counted down to −12 eV. A shell may have gaps between its marks, so its centre is a mean and needn't be a level. Weight in a distant band can pull a mark far out, and the centre too.", "The shares of the highest filled and the lowest empty state are means over any states that are degenerate with them. Those within 0.3 eV can differ, since a flatter band nearby can outweigh that state.", "The rest of the states lies in shells that aren't named, such as most elements' outer s, or in no orbital, as between the atoms.", "The remaining notes are on the crystal's structure and ground state.", "In a crystal of molecules, the gap in r²SCAN+rVV10 was typically 35 to 45% narrower than by G₀W₀ in our tests."], "caution": "Some of these results are doubtful; see the notes after them.", "structure": {"cell": {"a": 6.156, "b": 9.426, "c": 13.139, "alpha": 74.94, "beta": 83.81, "gamma": 83.05}, "sites": [["C", "2i", 0.0093, 0.3164, 0.2833], ["C", "2i", 0.0195, 0.9403, 0.6332], ["C", "2i", 0.0358, 0.1526, 0.0854], ["C", "2i", 0.0535, 0.5591, 0.7616], ["C", "2i", 0.1294, 0.3236, 0.6383], ["C", "2i", 0.1294, 1.0103, 0.1278], ["C", "2i", 0.131, 0.4085, 0.8116], ["C", "2i", 0.1909, 0.832, 0.9137], ["C", "2i", 0.207, 0.0731, 0.8349], ["C", "2i", 0.251, 0.3229, 0.7348], ["C", "2i", 0.2824, 0.436, 0.5691], ["C", "2i", 0.3239, 0.1492, 0.359], ["C", "2i", 0.319, 0.6859, 0.9592], ["C", "2i", 0.3437, 0.981, 0.3871], ["C", "2i", 0.435, 0.4009, 0.6609], ["H", "2i", -0.0094, 0.3498, 0.8513], ["H", "2i", 0.0464, 0.6434, 0.3565], ["H", "2i", 0.1339, 0.2445, 0.055], ["H", "2i", 0.1575, 0.2167, 0.6192], ["H", "2i", 0.2057, 0.5492, 0.5525], ["H", "2i", 0.242, 0.4071, 0.8716], ["H", "2i", 0.3064, 0.987, 0.1294], ["H", "2i", 0.3552, 0.4119, 0.4954], ["H", "2i", 0.3414, 0.1942, 0.4262], ["H", "2i", 0.4183, 0.9375, 0.3211], ["H", "2i", 0.4279, 0.93, 0.4578], ["H", "2i", 0.4383, 0.1949, 0.2931], ["H", "2i", 0.4245, 0.6777, 0.3496], ["H", "2i", 0.4912, 0.4933, 0.6832], ["O", "2i", 0.1189, 0.9426, 0.4087], ["O", "2i", 0.2137, 0.9458, 0.6365], ["O", "2i", 0.3389, 0.1797, 0.7955], ["N", "2i", 0.0099, 0.8969, 0.1683], ["N", "2i", 0.0968, 0.1815, 0.3298], ["N", "2i", 0.3151, 0.9423, 0.8753], ["F", "2i", 0.1902, 0.5751, 0.9905], ["F", "2i", 0.4191, 0.6925, 0.044], ["F", "2i", 0.4768, 0.6493, 0.8889]], "relaxed_in": "r²SCAN+rVV10", "starting_structure": "a measured one from the Crystallography Open Database"}, "values": {"filled_shells": {"C 2p": {"electrons_per_atom": 2.6, "centre_eV": -5.19, "lower_mark_eV": -9.7, "upper_mark_eV": -1.5}, "H 1s": {"electrons_per_atom": 0.7, "centre_eV": -5.58, "lower_mark_eV": -10.3, "upper_mark_eV": -2.1}, "O 2p": {"electrons_per_atom": 4.4, "centre_eV": -4.32, "lower_mark_eV": -8.6, "upper_mark_eV": -1.5}, "N 2p": {"electrons_per_atom": 3.5, "centre_eV": -4.63, "lower_mark_eV": -10.6, "upper_mark_eV": -0.8}, "F 2p": {"electrons_per_atom": 5.2, "centre_eV": -6.45, "lower_mark_eV": -10.0, "upper_mark_eV": -4.6}}, "shares_within_0.3_eV_of_the_valence_band_top_percent": {"C 2p": 56, "N 2p": 25, "O 2p": 11, "H 1s": 6, "the rest": 2}, "shares_within_0.3_eV_of_the_conduction_band_bottom_percent": {"C 2p": 57, "N 2p": 35, "F 2p": 3, "the rest": 5}, "shares_of_the_highest_filled_state_percent": {"C 2p": 58, "N 2p": 24, "O 2p": 10, "H 1s": 7, "the rest": 2}, "shares_of_the_lowest_empty_state_percent": {"C 2p": 58, "N 2p": 34, "F 2p": 2, "the rest": 5}}, "ground_state": {"method": "r²SCAN+rVV10", "program": "our DFT code", "energy_above_hull_meV_per_atom": 363, "magnetic_order": "none"}, "notes_on_the_results": {"notes": ["What a shell has below the lowest energy that is counted, as in the 2s bands of N, O and F, is left out, so its count can be short. That limit may run through a band here, so the marks and centres of H 1s, N 2p and F 2p may depend on it.", "The remaining notes are on the crystal's structure and ground state.", "Its volume ends 5% smaller than in the measured structure from which it began. The calculation leaves out thermal and zero-point expansion."]}, "run_times": {"this_property": ["Our DFT code, r²SCAN+rVV10 single point with density of states (76 atoms, 36 k-points, 270-point k-mesh for the density of states): 4.9 min on 16 vCPUs (Intel Xeon)."]}}